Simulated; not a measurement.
{"formula": "Sc4Au2In5", "space_group": "P2/m", "property": "Bader charges", "method": {"name": "r²SCAN, with Bader's analysis of the density", "program": "our DFT code", "known_error": "In our tests on over 100 crystals, our DFT code's and VASP's mean charges of an element differed by 0.01 e in the median, and by about 0.3 e at most, in perchlorates, where our DFT code's match a calculation with all the electrons."}, "notes": ["Sites are numbered by element in the order of the structure's list, and are given only where an element's atoms differ by 0.05 e or more.", "A Bader charge is not an oxidation state: in a salt it's usually smaller, and in an alloy it also counts how the atoms share the space.", "Our own script averages the atoms' charges, and gives any maximum of the density on a bond between two like atoms of a non-metal or metalloid to those atoms.", "Electrons between the atoms, as in an electride, count as an atom's unless the density has a maximum there.", "The values leave out spin–orbit coupling."], "structure": {"cell": {"a": 7.602, "b": 3.364, "c": 9.453, "beta": 94.36}, "sites": [["Sc", "2m", 0.2761, 0, 0.5694], ["Sc", "2m", 0.3071, 0, 0.1365], ["Au", "2n", 0.4198, 0.5, 0.362], ["In", "1b", 0, 0.5, 0], ["In", "2n", 0.0366, 0.5, 0.3287], ["In", "2n", 0.3431, 0.5, 0.8604]], "relaxed_in": "r²SCAN", "starting_structure": "a calculated one from the Alexandria database"}, "values": {"mean_charges_e": {"Sc": 1.52, "Au": -1.55, "In": -0.59}, "charges_of_unlike_sites_e": {"Sc1": 1.55, "Sc2": 1.49, "In1": -0.67, "In2": -0.57, "In3": -0.57}, "mean_basin_volumes_Å3": {"Sc": 12.2, "Au": 25.9, "In": 28.1}}, "ground_state": {"method": "r²SCAN", "program": "our DFT code", "energy_above_hull_meV_per_atom": 27, "magnetic_order": "none"}, "run_times": {"this_property": ["Our DFT code, r²SCAN single point with Bader charges (11 atoms, 360 k-points): 19 s on 16 vCPUs (AMD EPYC)."]}}